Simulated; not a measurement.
{"material": "amorphous SiO₂/largely crystalline HfO₂ with an oxide layer of 75% Yb and 25% Mg", "family": "dipole layers between amorphous silica and largely crystalline hafnia", "design": {"dopant": "Mg", "codopant": "Yb", "share": 75}, "added_cations_1e14_per_cm2": {"Mg": 1.81, "Yb": 5.44}, "method": "Learned potentials made this structure. NEP89 quenched the two films, and PET-MAD relaxed them, and then, with every mass set to 25 u, melted the middle of the stack at 5000 K, held it at 3200 K for 4.5 ps, cooled it to 1400 K in 9 ps and then to 100 K, and relaxed it. r²SCAN in VASP at 420 eV (PAW, Γ point, dipole correction) then relaxed it for up to 12 steps, towards 0.12 eV/Å. Atoms tagged 0 stayed where the potentials put them, and those tagged 2 moved as one body. A threshold shift is the vacuum step of a blank, which is the same stack with a layer of HfO₂, less this stack's. The learned potential is poor for open 4f shells, so it melted Lu in place of Yb, and only the DFT relaxation tells the two apart. There Yb is trivalent, with its 4f electrons held in the core, so their levels are left out of the gap. Our DFT code has no PAW file of Eu, Gd or Yb with 4f in the core, so VASP calculated these cells. The undoped ones are our DFT code's.", "check_against_measurements": "This method missed its check: for six elements, differences between mean shifts were 0.32 V off, where 0.25 was allowed and predicting no change gives 0.44. That supports a large change's direction, and not its size. The other quantities are unchecked. No measured shift was compared for Yb.", "limits": "There is no silicon channel, gate metal or fixed charge, and the layer was put at the interface by hand. The potentials have no explicit long-range electrostatics. PET-MAD's energies favour large dipoles more than r²SCAN's do, so it probably exaggerates differences between layers. The slab's free faces can set its gap. The melt's height is fixed by an assumed volume for each oxide, which the added thickness mostly repeats.", "note": "This is one small glass. Its step scatters from glass to glass by 0.6 to 1.2 V, depending on the layer, so only the mean of many is a prediction. A state's shares are of its weight inside VASP's PAW spheres, and another division would give other shares.", "zero_of_the_shifts": "The blank only adds HfO₂ to HfO₂, which should shift nothing, yet its vacuum step lies 0.26 ± 0.05 V from that of the stack with no layer, for an unknown cause. So the zero of these shifts is unsure by about that much, and those from the blank were mostly more negative than the measured ones.", "threshold_shift_of_all_cells_V": {"mean": -0.277, "standard_error": 0.067, "cells": 126, "mean_from_the_stack_with_no_layer": -0.003}, "r2SCAN": {"vacuum_step_hafnia_less_silica_eV": -2.384, "slab_gap_eV": 2.577, "highest_filled_state_shares": {"O": 0.97, "Si": 0.01, "Hf": 0.0, "Yb": 0.02, "Mg": 0.01}, "lowest_empty_state_shares": {"O": 0.15, "Si": 0.0, "Hf": 0.85, "Yb": 0.0, "Mg": 0.0}, "threshold_shift_V": 0.758, "largest_force_left_eV_per_angstrom": 0.761, "dopants": {"Mg": {"effective_coordination_number": 3.84, "oxygen_bond_angstrom": 1.952, "share_of_its_oxygens_on_Si": 1.0, "share_of_its_oxygens_on_Hf": 0.0}, "Yb": {"effective_coordination_number": 5.29, "oxygen_bond_angstrom": 2.218, "share_of_its_oxygens_on_Si": 0.62, "share_of_its_oxygens_on_Hf": 0.46}}, "Si_O_Si_bridges": 38, "oxygens_on_one_Si": 20, "O_O_bonds": 0}, "structure_from_the_learned_potentials": {"cell_angstrom": [10.5, 10.5, 29.0], "elements": "O Si O O O O O O O O O O O Si Si Si O O Si Si O O O O Si Si O Si Si O Si O Si O O O O Si O Si Si O O O Si O O O O O Si O O O O O O O Si O Si O Si O O Si Si Si Si O O O O Hf O O O Hf O O O Hf O O Hf O O Hf Hf O O Hf O O O O Hf O O O O Hf Hf O Hf O Hf Hf O Hf O O O Hf O O Hf O O Hf O O O Hf Hf O Hf O O O O Hf Hf O O Hf O O O O O Hf O O Yb O O Mg O O O Yb Yb Yb O O O O Yb Yb Mg O O", "tags": "1001100011101111001100100000111001101100011111010110100111100001110011001211212221112211222111111221212222212112122211212211211122122112211122211111111111111111111", "positions_angstrom": [[1.186, 9.065, 11.734], [8.002, 7.991, 6.203], [7.133, 3.147, 7.574], [7.844, 6.59, 9.633], [0.836, 5.803, 10.625], [8.863, 3.274, 5.666], [6.727, 7.056, 5.817], [1.797, 2.548, 8.653], [8.644, 6.74, 13.869], [4.53, 4.566, 13.071], [1.947, 8.063, 9.342], [3.029, 1.208, 6.739], [6.233, 10.075, 10.21], [7.119, 0.725, 11.003], [0.453, 4.518, 11.538], [1.536, 3.276, 14.017], [7.755, 9.486, 5.542], [6.931, 1.698, 5.317], [5.74, 5.501, 12.302], [3.083, 9.285, 17.265], [6.109, 5.636, 7.949], [7.339, 0.576, 7.678], [0.171, 3.166, 10.667], [2.779, 5.827, 8.555], [5.842, 5.8, 6.362], [6.678, 1.872, 8.445], [9.803, 2.257, 8.122], [6.895, 0.259, 6.119], [6.277, 1.128, 13.859], [8.369, 4.441, 15.053], [8.475, 5.135, 13.58], [10.271, 7.116, 8.334], [10.006, 3.238, 6.804], [5.369, 6.933, 12.943], [3.108, 2.626, 14.188], [5.298, 10.439, 6.121], [5.762, 5.426, 10.68], [4.477, 3.535, 14.359], [10.113, 4.796, 7.249], [2.876, 5.554, 6.955], [8.895, 7.682, 8.993], [7.133, 1.994, 9.962], [8.574, 0.438, 11.544], [5.244, 0.002, 14.343], [2.737, 9.536, 12.082], [6.218, 1.235, 12.271], [8.03, 8.326, 7.788], [3.221, 6.492, 11.08], [1.516, 6.285, 6.37], [3.104, 10.208, 18.59], [4.888, 9.263, 9.708], [4.183, 9.732, 8.287], [9.658, 4.84, 12.473], [0.881, 2.665, 6.154], [4.234, 6.1, 6.232], [9.457, 8.48, 10.277], [5.773, 2.581, 14.455], [3.775, 9.535, 10.845], [2.208, 6.609, 9.855], [3.01, 3.944, 6.762], [10.464, 6.344, 6.911], [6.355, 4.455, 5.547], [4.367, 0.51, 7.325], [9.805, 9.656, 13.669], [0.47, 0.712, 10.03], [6.239, 6.353, 9.419], [2.219, 2.569, 7.073], [7.271, 3.165, 5.961], [0.394, 2.159, 9.363], [5.388, 7.737, 9.47], [9.401, 7.14, 5.904], [5.075, 1.674, 8.227], [3.281, 6.906, 15.275], [9.126, 10.127, 23.255], [0.147, 10.429, 18.952], [6.12, 10.003, 18.917], [5.625, 8.664, 21.861], [9.247, 5.898, 19.582], [2.126, 0.887, 21.675], [2.126, 3.412, 21.863], [7.376, 0.921, 23.63], [5.908, 5.216, 19.892], [3.909, 1.972, 19.992], [8.821, 7.349, 18.261], [7.375, 7.545, 22.151], [3.874, 6.172, 23.622], [3.792, 7.486, 20.009], [8.854, 9.979, 15.399], [2.126, 10.129, 23.256], [3.877, 8.979, 23.682], [9.124, 0.881, 21.672], [1.205, 6.939, 15.815], [7.527, 1.919, 19.982], [5.609, 6.255, 18.268], [1.86, 2.466, 17.865], [7.744, 4.625, 19.513], [4.421, 5.973, 16.628], [3.876, 0.921, 23.626], [2.126, 8.662, 21.864], [7.016, 7.218, 20.086], [5.626, 6.138, 21.67], [2.394, 5.903, 19.567], [3.876, 2.296, 22.155], [9.126, 3.407, 21.866], [5.626, 4.881, 23.251], [7.373, 3.731, 23.681], [3.874, 7.548, 22.153], [0.778, 4.037, 17.317], [7.375, 8.979, 23.678], [10.454, 8.585, 18.32], [1.794, 8.226, 17.483], [0.377, 3.728, 23.681], [2.897, 10.018, 15.895], [5.627, 10.13, 23.255], [9.127, 8.658, 21.863], [0.373, 6.169, 23.631], [9.283, 1.538, 18.989], [10.296, 5.845, 16.661], [9.129, 6.131, 21.67], [2.094, 1.263, 19.398], [2.12, 6.136, 21.672], [3.876, 3.731, 23.681], [9.47, 3.103, 17.652], [5.477, 8.194, 19.129], [0.375, 7.542, 22.156], [0.435, 2.16, 13.797], [5.74, 1.374, 19.249], [10.092, 8.461, 16.218], [0.376, 8.978, 23.683], [7.375, 6.172, 23.622], [4.393, 4.227, 15.785], [2.125, 4.88, 23.254], [7.374, 2.294, 22.156], [0.424, 7.419, 19.931], [3.925, 4.727, 19.774], [0.376, 2.293, 22.155], [5.626, 3.413, 21.861], [6.194, 2.35, 17.631], [4.43, 8.308, 17.285], [0.354, 2.21, 20.055], [5.628, 0.887, 21.674], [9.126, 4.879, 23.255], [0.374, 0.919, 23.626], [8.763, 0.68, 17.11], [10.011, 7.884, 12.505], [0.975, 6.979, 13.854], [2.408, 5.65, 17.517], [3.295, 0.524, 14.353], [7.729, 1.077, 14.613], [7.104, 4.816, 12.795], [0.525, 4.926, 19.249], [7.753, 2.623, 16.239], [2.991, 6.487, 13.069], [0.086, 0.682, 12.278], [6.065, 6.538, 15.691], [3.367, 8.656, 13.287], [7.37, 8.769, 15.429], [1.656, 4.275, 12.674], [8.216, 6.783, 16.031], [5.254, 8.306, 14.622], [0.692, 9.312, 9.803], [2.402, 0.513, 12.641], [1.348, 4.208, 15.329]]}, "structure_after_r2SCAN": {"cell_angstrom": [10.5, 10.5, 29.0], "elements": "O Si O O O O O O O O O O O Si Si Si O O Si Si O O O O Si Si O Si Si O Si O Si O O O O Si O Si Si O O O Si O O O O O Si O O O O O O O Si O Si O Si O O Si Si Si Si O O O O Hf O O O Hf O O O Hf O O Hf O O Hf Hf O O Hf O O O O Hf O O O O Hf Hf O Hf O Hf Hf O Hf O O O Hf O O Hf O O Hf O O O Hf Hf O Hf O O O O Hf Hf O O Hf O O O O O Hf O O Yb O O Mg O O O Yb Yb Yb O O O O Yb Yb Mg O O", "tags": "1001100011101111001100100000111001101100011111010110100111100001110011001211212221112211222111111221212222212112122211212211211122122112211122211111111111111111111", "positions_angstrom": [[1.197, 9.155, 11.67], [8.002, 7.991, 6.203], [7.133, 3.147, 7.574], [7.852, 6.591, 9.644], [0.84, 5.846, 10.523], [8.863, 3.274, 5.666], [6.727, 7.056, 5.817], [1.797, 2.548, 8.653], [8.612, 6.911, 13.733], [4.514, 4.689, 13.03], [1.942, 8.113, 9.244], [3.029, 1.208, 6.739], [6.249, 10.083, 10.223], [7.124, 0.742, 10.998], [0.457, 4.58, 11.446], [1.525, 3.342, 13.908], [7.755, 9.486, 5.542], [6.931, 1.698, 5.317], [5.72, 5.584, 12.222], [3.181, 9.729, 17.136], [6.109, 5.636, 7.949], [7.339, 0.576, 7.678], [0.15, 3.192, 10.639], [2.779, 5.827, 8.555], [5.842, 5.8, 6.362], [6.678, 1.872, 8.445], [9.803, 2.257, 8.122], [6.895, 0.259, 6.119], [6.247, 1.26, 13.894], [8.417, 4.667, 14.938], [8.484, 5.311, 13.435], [10.271, 7.116, 8.334], [10.006, 3.238, 6.804], [5.358, 7.051, 12.78], [3.099, 2.732, 14.144], [5.298, 10.439, 6.121], [5.716, 5.426, 10.616], [4.448, 3.677, 14.331], [10.113, 4.796, 7.249], [2.876, 5.554, 6.955], [8.895, 7.682, 8.993], [7.108, 2.016, 9.969], [8.598, 0.469, 11.492], [5.204, 0.173, 14.447], [2.743, 9.641, 11.996], [6.258, 1.214, 12.309], [8.03, 8.326, 7.788], [3.184, 6.608, 11.056], [1.516, 6.285, 6.37], [3.358, 10.913, 18.224], [4.915, 9.274, 9.682], [4.183, 9.732, 8.287], [9.669, 4.965, 12.372], [0.881, 2.665, 6.154], [4.234, 6.1, 6.232], [9.46, 8.512, 10.256], [5.773, 2.752, 14.393], [3.792, 9.57, 10.791], [2.202, 6.673, 9.8], [3.01, 3.944, 6.762], [10.464, 6.344, 6.911], [6.355, 4.455, 5.547], [4.367, 0.51, 7.325], [9.792, 9.768, 13.585], [0.47, 0.732, 9.994], [6.246, 6.364, 9.392], [2.219, 2.569, 7.073], [7.271, 3.165, 5.961], [0.39, 2.18, 9.344], [5.424, 7.758, 9.448], [9.401, 7.14, 5.904], [5.075, 1.674, 8.227], [3.458, 7.184, 15.205], [9.305, 10.827, 22.906], [0.542, 11.072, 18.891], [6.382, 10.655, 18.666], [5.805, 9.363, 21.512], [9.392, 6.597, 19.282], [2.305, 1.586, 21.326], [2.306, 4.112, 21.514], [7.555, 1.62, 23.281], [6.118, 5.999, 19.488], [4.089, 2.704, 19.693], [9.011, 7.998, 17.943], [7.554, 8.245, 21.802], [4.053, 6.871, 23.273], [4.077, 8.196, 19.69], [8.938, 10.177, 15.301], [2.305, 10.828, 22.907], [4.056, 9.679, 23.333], [9.303, 1.581, 21.322], [1.332, 7.501, 15.675], [7.67, 2.589, 19.705], [6.108, 7.002, 17.81], [2.061, 3.106, 17.606], [7.903, 5.311, 19.123], [4.482, 6.164, 16.619], [4.055, 1.621, 23.277], [2.305, 9.361, 21.515], [7.251, 7.891, 19.782], [5.806, 6.837, 21.32], [2.394, 6.823, 19.076], [4.055, 2.996, 21.806], [9.305, 4.106, 21.517], [5.805, 5.58, 22.902], [7.552, 4.431, 23.332], [4.053, 8.247, 21.804], [0.818, 4.548, 17.064], [7.554, 9.679, 23.329], [10.539, 9.34, 18.078], [2.028, 8.614, 17.755], [0.556, 4.428, 23.332], [2.543, 10.076, 15.722], [5.806, 10.83, 22.906], [9.306, 9.358, 21.514], [0.552, 6.869, 23.282], [9.488, 2.011, 18.868], [10.351, 6.334, 16.322], [9.308, 6.83, 21.321], [2.273, 1.91, 19.095], [2.299, 6.835, 21.323], [4.056, 4.43, 23.332], [9.598, 3.428, 17.413], [5.731, 8.856, 18.721], [0.554, 8.241, 21.807], [0.428, 2.208, 13.727], [5.897, 1.99, 18.995], [10.533, 9.077, 16.098], [0.556, 9.678, 23.333], [7.554, 6.872, 23.273], [4.314, 4.452, 15.718], [2.304, 5.579, 22.905], [7.554, 2.993, 21.807], [0.51, 8.104, 19.679], [4.173, 5.697, 18.776], [0.555, 2.993, 21.806], [5.805, 4.113, 21.511], [6.36, 2.909, 17.367], [4.579, 8.886, 17.013], [0.531, 2.908, 19.752], [5.808, 1.587, 21.325], [9.305, 5.578, 22.906], [0.553, 1.618, 23.277], [9.06, 0.774, 17.138], [10.026, 7.998, 12.408], [1.054, 7.199, 13.771], [2.313, 6.17, 17.122], [3.243, 0.6, 14.249], [7.724, 1.223, 14.634], [7.102, 4.925, 12.712], [0.639, 5.643, 18.96], [7.934, 2.909, 16.055], [3.027, 6.586, 13.034], [0.107, 0.76, 12.187], [6.034, 6.602, 15.424], [3.398, 8.812, 13.232], [7.517, 8.9, 15.385], [1.662, 4.315, 12.558], [8.112, 6.907, 15.907], [5.269, 8.413, 14.476], [0.683, 9.347, 9.727], [2.419, 0.64, 12.51], [1.26, 4.321, 15.15]]}, "run_times": ["melt and quench of 2 cells with the learned potential PET-MAD, 64 runs (163 atoms): 2,110 to 5,695 s each on 4 vCPUs (AMD EPYC, Intel Xeon).", "r²SCAN relaxation in VASP, 128 runs (163 atoms): 940 to 15,876 s each on 16 vCPUs (AMD EPYC, Intel Xeon).", "HSE06 single point in VASP, 4 runs (163 atoms): 1,570 to 2,206 s each on 16 vCPUs (AMD EPYC)."]}